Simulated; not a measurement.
{"step": "MoBr4* → MoBr3* + Br*", "covered_by": "I*, 8 in the cell, or 5.9 a nm²", "face": "Mo₃Si(110)", "about": "Part of a network of reactions for the thermal atomic layer deposition of Mo3Si on itself. The slab was cut from the crystal at rev-vdW-DF2's lattice (a = 4.891 Å), and is 6.7 Å thick, with its lowest 44% of atoms held and Si outermost. In rev-vdW-DF2 it had the lowest surface energy of 15 endings of 5 low-index faces that aren't polar, each in its smallest cell, at chemical potentials midway between those of the film's equilibria with its two neighbouring solids. In rev-vdW-DF2's tests of this slab with Cl, CO and an adatom, a finer k-mesh than the energies' moved an energy of adsorption by up to 0.008 eV (0.5%), a wider cell (where the site was the same) by 0.005 eV (0.3%), and more held layers by 0.05 eV (3.1%), where the percentages are of those energies' mean size.", "method": "Plane-wave PAW DFT in our DFT code. rev-vdW-DF2 made the structures and vibrations, from starts that learned potentials proposed, and r²SCAN+rVV10, optB88-vdW and RPBE are single points on those structures. optB88-vdW is close kin to rev-vdW-DF2, so their agreement shows little. RPBE has no dispersion, so it binds large fragments too weakly, to the slab and to each other. A star marks what is adsorbed. Energies are electronic, with no zero-point energy unless they say so. PET-MAD ran with D3 dispersion. The slab is Mo48Si24, with its lowest 32 atoms held, in a cell of 1.35 nm² by 25 Å, with a dipole correction. Its k-mesh is 2×2 shifted for structures and 3×3 shifted for energies, which are extrapolated from a Gaussian smearing of 0.2 eV. Each energy had a search for lower electronic states. rev-vdW-DF2's also tested for a magnet, and the other methods have spin only where it found one. In a bond or a structure the slab's atoms are marked (s) and the layer's (l), and z is from the slab's highest atom under the layer alone. Atoms count as bonded within 1.22 times the sum of their covalent radii plus 0.1 Å, and hollows of different stacking aren't told apart. Wavenumbers are with the slab held still, so by the reduced mass the stretch of a bond to one of its atoms is too low, by up to about half where that atom is much the lighter. The layer is held still too, so the stretch of a heavy atom's bond to one of its light atoms can be several times too low. The layer's copies are spectators, and whatever the equation names is added to them. Every structure has that same count, which stay whole on the slab but are arranged anew, and its energy is taken against the layer alone, as its own search arranged it, which needn't be the lowest way. What is added can squeeze the spectators into the rest of a small cell, which can cost more than on a wide face at this coverage. Only a metal atom that is added, bare or in a complex, may bond to spectators, and not if one of its ligands is their like. Any other bond to one counts as another species, and so as another step. Whether such a layer would form, or last at a process's temperature, isn't tested here. Each reactant and product is at its lowest found, in a cell of its own with the whole layer. But MoBr4* was sought by landing the free molecule, so a lower form may lie behind a barrier. A path may pass through such a form, and the values still count from the given one.", "the_layer_alone_in_rev-vdW-DF2": {"copies_by_their_bonds": {"I to 1 Mo and 1 Si": 8}}, "search": "The learned potential PET-MAD began 18 scans and 40 guesses with the bonds half made, tried tops in 64 further arrangements of the spectators, and refined the lowest. A further search put DFT's top on the clean face among the spectators. DFT tried only the lowest few paths, and a lower one may exist. Moves between sites, of the spectators too, are taken to be faster than the step.", "known_errors": ["Against 15 barriers of small molecules on Ru, Rh, Ir and NiAl, derived from measurements (three are those of functionals that match molecular beams, one of them RPBE), the mean absolute error was 0.41 eV (46% of the mean size) in rev-vdW-DF2, 0.50 (55%) in r²SCAN+rVV10, 0.35 (39%) in optB88-vdW and 0.16 (18%) in RPBE. On average rev-vdW-DF2 put the 7 from the gas 0.56 eV (77%) too low, the 5 splittings on the surface 0.29 eV (31%) too low and the 3 recombinations 0.28 eV (22%) too high. In rev-vdW-DF2, 29 differences between them of over 0.2 eV (0.87 on average) were 58% off, and 86% had the right sign. So rev-vdW-DF2 missed our pass mark (0.2 eV and 25%, with differences under 50% off and 85% right in sign). RPBE met it. Trends between faces are barely tested. No measured case had a halogen, a precursor or a large ligand, or was on Mo or a silicide.", "In all 26 whole reactions that were checked against tabulated enthalpies (of metal halides, carbonyls and RuO₄), all four methods put the way from the gaseous precursor to the film too far uphill, by a mean 1.6 to 1.9 eV a molecule (47% to 57% of the mean size). Their spread doesn't show this error, and how it's shared among the steps is unknown.", "That check is of clean faces. Among spectators only two values were checked, water's binding among O on Ru and CO's barrier to burning among O on Rh (with 0.44 of a layer, against the measured 0.5), and the mean absolute error was 0.18 eV (20% of the mean size) in rev-vdW-DF2, 0.33 (37%) in r²SCAN+rVV10, 0.18 (21%) in optB88-vdW and 0.27 (30%) in RPBE. These are too few for a pass.", "A lower arrangement may exist. A fragment that is no step's reactant has seldom had such a start.", "Of 161 random states and tops on covered faces, a search twice as long from another seed found one lower by over 0.1 eV for 29 (18%), by 1.12 eV at most, and only a higher one for 25. It found one for 1 of the 2 that had none.", "In 14 random cases with no spin in the narrower cells, VASP's r²SCAN+rVV10 gave the saddles' heights over their two ends within 0.008 eV of this program's on average (1.0% of their mean size), and 0.04 eV at worst."], "outcome": "The top is a saddle that was converged on DFT's forces, with a negative curvature along its mode. DFT relaxations from its two sides gave the structures before and after it. Those could stop at 0.05 eV/Å, so either may be a shelf and no true minimum.", "top_above_the_reactants_eV": {"covered": {"rev-vdW-DF2": 0.54, "r²SCAN+rVV10": 0.62, "optB88-vdW": 0.57, "RPBE": 1.33, "range": "0.79 eV, 103% of their mean size (0.08 eV without RPBE)"}, "clean": {"rev-vdW-DF2": 0.17, "r²SCAN+rVV10": 0.17, "optB88-vdW": 0.23, "RPBE": 0.31}}, "top_above_the_free_molecule_eV": {"covered": {"rev-vdW-DF2": 0.13, "r²SCAN+rVV10": 0.14, "optB88-vdW": 0.01, "RPBE": 1.56, "range": "1.55 eV, 337% of their mean size (0.13 eV without RPBE)", "signs": "too near zero to tell"}, "clean": {"rev-vdW-DF2": -3.44, "r²SCAN+rVV10": -3.16, "optB88-vdW": -3.29, "RPBE": -1.42}}, "rise_of_the_top_from_the_clean_face_eV": {"rev-vdW-DF2": 3.56, "r²SCAN+rVV10": 3.3, "optB88-vdW": 3.3, "RPBE": 2.97, "range": "0.59 eV, 18% of their mean size (0.26 eV without RPBE)", "signs": "agree"}, "rates": {"about": "By transition-state theory, at kT/h over the highest in free energy of the top and the two sides, with no tunnelling, diffusion or count of equivalent paths. Where two fragments meet, a constant is per site, and is to be multiplied by both coverages. The adsorbate's atoms vibrate harmonically on a rigid slab, with imaginary modes and those under 50 cm⁻¹ raised to that, which understates the entropy of what is loosely bound. They leave out the layer's own vibrations and the entropy of its arrangements. The products apart have no energy here, so no rise to them is counted.", "°C": [200, 300, 400], "forward": {"rev-vdW-DF2_zero_point_change_to_the_top_eV": 0.0, "rev-vdW-DF2_prefactor_over_the_top_at_300_°C_per_s": "1.7e+11", "log10_rate_constant_per_s": {"rev-vdW-DF2": [5.5, 6.5, 7.2], "r²SCAN+rVV10": [4.6, 5.8, 6.6], "optB88-vdW": [5.2, 6.2, 7.0], "RPBE": [-2.9, -0.5, 1.3], "range": [8.4, 7.0, 5.9], "range_without_RPBE": [0.9, 0.7, 0.6]}}, "from_the_gas": {"about": "Of an ideal gas that is trapped at every collision, and then either leaves or takes this step, on 15 sites a nm². It assumes a free way to where the path begins, which may be a ready hole in the layer, so the real chance may be orders of magnitude lower.", "collisions_per_site_and_s_at_10_Pa": [4000.0, 3600.0, 3300.0], "log10_chance_per_collision_if_the_way_in_is_free": {"rev-vdW-DF2": [-8.0, -7.6, -7.3], "r²SCAN+rVV10": [-8.2, -7.7, -7.4], "optB88-vdW": [-6.8, -6.6, -6.4], "RPBE": [-23.2, -20.1, -17.9], "range": [16.4, 13.5, 11.5], "range_without_RPBE": [1.4, 1.1, 1.0]}}}, "in_rev-vdW-DF2": {"apart": {"MoBr4*": "it lies clear of the slab"}, "along_the_path": {"before": {"eV_against_the_top_on_the_structures_mesh": -0.27, "parting_Mo1–Br5_Å": 2.69, "bonded": "Br to 1 Mo and 1 Si; Mo to a spectator's I (×2)"}, "top": {"eV_against_the_top_on_the_structures_mesh": 0.0, "parting_Mo1–Br5_Å": 3.79, "bonded": "Br to 1 Mo and 1 Si; Mo to a spectator's I (×2)"}, "after": {"eV_against_the_top_on_the_structures_mesh": -0.28, "parting_Mo1–Br5_Å": 4.95, "bonded": "Br to 1 Mo and 1 Si; Mo to a spectator's I (×3)"}}, "at_the_top": {"bonds_to_the_slab_Å": {"Br5–Si(s)": [2.37], "Br5–Mo(s)": [2.72]}, "own_bonds_Å": {"Mo1–Br2": 2.46, "Mo1–Br3": 2.41, "Mo1–Br4": 2.4}, "bader_charge_e": -0.33, "bader_charges_e": {"Mo1": 1.32, "Br2": -0.41, "Br3": -0.36, "Br4": -0.35, "Br5": -0.53}, "work_function_eV": {"the_layer_alone": 4.83, "with_it": 5.43}, "moment_of_the_cell_μB": 2.03, "wavenumbers_cm-1": "10i 29 41 54 61 67 79 89 93 103 124 173 244 266 293", "to_the_nearest_spectators_Å": ["Mo1–I(l) 2.72", "Mo1–I(l) 2.88", "Br5–I(l) 3.36"], "structure_Å": "Mo1 0.00 0.00 4.28; Br2 1.73 0.86 5.81; Br3 -1.72 1.44 5.16; Br4 -0.16 -2.19 5.25; Br5 -1.11 2.65 1.79; Mo(s) -2.33 2.61 -0.64; Si(s) 0.08 1.73 -0.05; I(l) 1.90 0.33 2.36; I(l) -1.94 -0.85 2.31; I(l) -3.66 4.59 2.80"}}, "notes": ["MoBr4* is bound differently on the clean face (Mo to 3 Mo and 1 Si; Br to 1 Mo (×2); Br to 1 Si (×2)), so the two faces' values are of unlike states.", "The two faces' tops are bound in unlike ways, so their difference includes a change of path.", "In RPBE the reactant lies above the free molecule at this structure, so barriers and rates from that state mean little there."], "doubts": ["The barrier to getting through the layer from the gas has no estimate here, and may be what limits this step.", "Some of these results are doubtful; see the notes after them."], "notes_on_the_results": {"doubts": ["In rev-vdW-DF2 1 of 5 starts of MoBr4* didn't stay as they were. The lowest of those bonded to a spectator, or changed or pushed off one, 0.48 eV above the given state.", "On PET-MAD 58 of 112 starts of MoBr4* on the clean face broke up, so it may split as it lands. Its state is only the lowest that stayed whole."]}, "run_times": ["a search for a fragment's layers with the learned potential PET-MAD (84 atoms): 1,198 s on 16 vCPUs (AMD EPYC).", "anneals by molecular dynamics, and relaxations with a learned potential, and not DFT (80 atoms): 90 s on one shared H100.", "relaxations with a learned potential, and not DFT (80 atoms): 1 s on one shared H100.", "rev-vdW-DF2 relaxation of a slab in our DFT code, 3 runs (80 atoms): 91 to 98 s each on 16 vCPUs (AMD EPYC).", "rev-vdW-DF2 single point on a slab in our DFT code, with a search for lower electronic states, 4 runs (80 to 85 atoms): 34 to 590 s each on 16 vCPUs (AMD EPYC).", "a search for a fragment's poses with the learned potential PET-MAD (77 atoms): 1,375 s on 16 vCPUs (AMD EPYC).", "a search for a step's saddles with the learned potential PET-MAD, 3 runs (77 to 85 atoms): 267 to 2,724 s each on 16 vCPUs (AMD EPYC, Intel Xeon).", "a search for a fragment's poses among spectators with the learned potential PET-MAD (85 atoms): 588 s on 16 vCPUs (AMD EPYC).", "rev-vdW-DF2 search for a saddle and its ends in our DFT code, with the learned potential PET-MAD choosing the steps (85 atoms): 5,002 s on 16 vCPUs (Intel Xeon).", "r²SCAN+rVV10 single point on a slab in our DFT code, with a search for lower electronic states, 2 runs (80 to 85 atoms): 178 to 522 s each on 16 vCPUs (AMD EPYC).", "optB88-vdW single point on a slab in our DFT code, with a search for lower electronic states, 2 runs (80 to 85 atoms): 66 to 728 s each on 16 vCPUs (AMD EPYC, Intel Xeon).", "RPBE single point on a slab in our DFT code, with a search for lower electronic states, 2 runs (80 to 85 atoms): 44 to 348 s each on 16 vCPUs (AMD EPYC, Intel Xeon).", "rev-vdW-DF2 force constants of an adsorbate by finite differences in our DFT code (85 atoms): 1,517 s on 16 vCPUs (Intel Xeon)."]}